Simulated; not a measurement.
{"formula": "CsTlZnF6", "space_group": "Imma", "property": "orbital make-up of the electronic states", "method": {"name": "r²SCAN, with Löwdin's projections of the states", "program": "our DFT code", "known_error": "In our tests on 61 crystals, our DFT code and VASP agreed within 0.05 eV on a centre and 1 point on a share nine times in ten, but another choice of orbitals often changes a share by 10 to 60% of itself, and typically moves a centre by 0.1 eV, or by 0.3 for an early metal's d and 0.7 for a metal's p."}, "notes": ["Our DFT code projects the states on free atoms' orbitals, made orthogonal by Löwdin's method, and our own script averages over energy, so counts and shares are approximate.", "A shell's centre is the mean energy of the middle 80% of its filled states, over all its element's atoms, and its marks are the means around their 10% and 90% points. Its count includes its share of the bonds, so a formally empty shell has one too.", "What a shell has below the lowest energy that is counted, as in the 2s bands of N, O and F, is left out, so its count can be short.", "In our tests against measurement (in arXiv:1505.05245 and arXiv:2007.11150), r²SCAN put the d states of Zn and Cd 1.6 to 3.2 eV too high.", "Energies are from the valence-band top, and states are counted down to −12 eV, or −17 for Cs 5p, Tl 6s and Zn 3d. A shell may have gaps between its marks, so its centre is a mean and needn't be a level. Weight in a distant band can pull a mark far out, and the centre too.", "The shares of the highest filled and the lowest empty state are means over any states that are degenerate with them. Those within 0.3 eV can differ, since a flatter band nearby can outweigh that state.", "The rest of the states lies in shells that aren't named, such as most elements' outer s, or in no orbital, as between the atoms. Most metals' empty p shells aren't projected on, so their neighbours' counts and shares take in part of that weight.", "The empty d shell of Cs isn't projected on, so the other atoms' shares take in part of that weight.", "These states are calculated without spin–orbit coupling, which would split Cs 5p and Tl 6p.", "The remaining notes are on the crystal's structure and ground state.", "The gap of a halide in r²SCAN is typically 25 to 35% too narrow, by our tests."], "structure": {"cell": {"a": 7.533, "b": 7.953, "c": 10.785}, "sites": [["Cs", "4e", 0, 0.25, 0.5855], ["Tl", "4a", 0, 0, 0], ["Zn", "4c", 0.25, 0.25, 0.25], ["F", "4e", 0, 0.25, 0.2941], ["F", "4e", 0, 0.25, 0.9069], ["F", "16j", 0.2181, 0.0667, 0.1183]], "relaxed_in": "r²SCAN", "starting_structure": "a calculated one from the Alexandria database"}, "values": {"filled_shells": {"Cs 5p": {"electrons_per_atom": 6.0, "centre_eV": -6.21, "lower_mark_eV": -6.4, "upper_mark_eV": -5.8}, "Tl 6s": {"electrons_per_atom": 0.6, "centre_eV": -6.19, "lower_mark_eV": -6.5, "upper_mark_eV": -4.2}, "Tl 6p": {"electrons_per_atom": 0.5, "centre_eV": -4.01, "lower_mark_eV": -5.7, "upper_mark_eV": -2.6}, "Zn 3d": {"electrons_per_atom": 9.9, "centre_eV": -3.19, "lower_mark_eV": -4.8, "upper_mark_eV": -1.1}, "F 2p": {"electrons_per_atom": 5.7, "centre_eV": -3.02, "lower_mark_eV": -5.2, "upper_mark_eV": -1.6}}, "shares_within_0.3_eV_of_the_valence_band_top_percent": {"F 2p": 55, "Zn 3d": 42, "the rest": 3}, "shares_within_0.3_eV_of_the_conduction_band_bottom_percent": {"Tl 6s": 44, "F 2p": 25, "Tl 6p": 1, "the rest": 30}, "shares_of_the_highest_filled_state_percent": {"F 2p": 58, "Zn 3d": 40, "the rest": 2}, "shares_of_the_lowest_empty_state_percent": {"Tl 6s": 42, "F 2p": 22, "Zn 3d": 1, "the rest": 36}}, "ground_state": {"method": "r²SCAN", "program": "our DFT code", "energy_above_hull_meV_per_atom": 4, "magnetic_order": "none"}, "notes_on_the_results": {"notes": ["The highest energy at which Cs 5p holds most of the states is −5.97 eV, with no empty range between that and the next filled states."]}, "run_times": {"this_property": ["Our DFT code, r²SCAN single point with density of states (18 atoms, 4×4×4 k-mesh, 9×9×9 k-mesh for the density of states): 35 s on 16 vCPUs (Intel Xeon)."]}}